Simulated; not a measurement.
{"material": "amorphous Sb₃₉Ge₂₂Se₃₉", "nominal_atomic_percent": {"Ge": 22.0, "Sb": 39.0, "Se": 39.0}, "how_its_cells_were_made": "A learned potential (a NEP) cooled 6 melts of about 100 atoms (starting temperature 1200 K) at 0.7 K/ps, under 0.3 GPa, and another, PET-MAD, annealed them. VASP, in r²SCAN+rVV10 without spin, then relaxed each glass's atoms and volume at 0 K. The melts were cooled under a load, which was chosen to bring six trial glasses near their measured densities. So fast a quench leaves more disorder than a real glass has, and the composition may really crystallise or unmix.", "cell": "Number 4 of 6. One cell's values scatter about the glass's.", "atoms_in_the_cell": {"Ge": 22, "Sb": 40, "Se": 40}, "structure": {"method": "A learned potential's quench, last relaxed in r²SCAN+rVV10 by our DFT code.", "cubic_cell_side_angstrom": 14.405, "positions_angstrom": {"Ge": [[9.03, 1.3, 13.63], [14.0, 10.89, 9.57], [11.74, 3.43, 2.13], [10.97, 10.44, 4.0], [1.44, 10.1, 12.95], [12.67, 9.48, 5.76], [7.72, 2.61, 3.07], [2.3, 3.78, 10.15], [3.53, 2.09, 4.07], [4.57, 1.31, 0.9], [7.5, 6.83, 11.36], [12.1, 3.35, 10.74], [11.09, 6.25, 12.17], [14.33, 11.75, 11.83], [6.42, 0.96, 9.33], [4.76, 9.32, 3.05], [0.96, 2.22, 6.56], [1.09, 3.88, 13.3], [5.6, 14.06, 13.83], [6.23, 5.91, 3.03], [9.08, 13.66, 3.75], [0.57, 4.37, 3.11]], "Sb": [[2.09, 2.56, 1.79], [11.81, 5.18, 5.63], [13.65, 0.57, 7.97], [11.98, 11.81, 13.11], [10.66, 13.99, 9.61], [14.37, 0.55, 2.49], [2.32, 10.12, 3.74], [5.14, 9.13, 7.41], [3.83, 10.94, 14.02], [3.37, 12.94, 8.89], [0.34, 14.28, 11.11], [3.84, 10.16, 9.71], [4.67, 3.51, 7.68], [9.77, 13.52, 6.49], [14.05, 8.25, 9.72], [4.82, 12.91, 6.33], [14.11, 11.84, 5.12], [3.38, 12.43, 2.33], [2.01, 7.12, 1.27], [0.38, 9.5, 0.95], [7.08, 11.92, 0.12], [0.74, 12.5, 7.73], [6.01, 10.16, 11.61], [1.79, 0.43, 13.56], [5.76, 0.77, 3.2], [2.14, 8.17, 11.16], [8.83, 12.7, 11.43], [8.58, 7.77, 5.41], [12.04, 0.19, 12.16], [9.15, 1.95, 6.77], [0.01, 5.4, 6.99], [7.09, 11.42, 7.5], [5.76, 3.52, 14.13], [10.51, 10.35, 11.01], [9.76, 6.98, 2.82], [6.09, 11.7, 2.97], [12.61, 7.58, 0.9], [8.92, 5.43, 8.7], [1.13, 6.53, 4.62], [12.39, 14.13, 5.5]], "Se": [[9.05, 13.64, 0.57], [6.67, 12.83, 9.8], [8.17, 3.34, 0.82], [7.57, 4.57, 4.48], [2.64, 1.97, 8.56], [12.58, 1.5, 0.88], [11.35, 5.72, 9.81], [11.73, 11.27, 8.85], [4.31, 8.42, 0.84], [2.38, 6.05, 13.38], [2.24, 0.48, 5.34], [3.44, 5.51, 9.02], [8.88, 1.72, 9.48], [13.28, 7.75, 3.95], [6.19, 0.83, 6.8], [5.58, 7.69, 12.37], [11.34, 4.07, 13.01], [0.67, 7.93, 7.38], [0.13, 4.54, 10.81], [10.64, 7.29, 6.94], [5.08, 7.38, 4.49], [7.64, 4.54, 10.89], [9.85, 1.73, 3.74], [4.59, 4.7, 1.88], [6.85, 1.14, 12.41], [3.21, 2.86, 12.12], [8.7, 10.31, 5.0], [13.25, 3.06, 4.17], [3.1, 10.42, 6.25], [3.63, 4.12, 5.41], [11.46, 3.18, 7.38], [8.01, 7.84, 9.28], [7.53, 7.15, 1.52], [10.33, 9.38, 1.9], [0.5, 13.1, 0.67], [13.81, 5.09, 1.11], [12.9, 7.69, 12.68], [11.24, 12.59, 2.96], [9.22, 7.47, 12.92], [3.72, 13.33, 12.44]]}}, "density": {"method": "The volume that VASP's r²SCAN+rVV10 gave after the learned potential's quench.", "known_error": "It was about 4% under the measured density in 32 chalcogenide glasses and films.", "g_per_cm3": 5.35}, "thermal_conductivity": {"method": "Calculated by the harmonic theory of Allen and Feldman, in r²SCAN+rVV10 without spin, by our plane-wave PAW DFT code. That relaxed the cell's atoms again at its volume, to 0.003 eV/Å, and found its force constants by perturbation theory, at 300 eV and Γ. They were interpolated to 4×4×4 wavevectors. The long-ranged forces of the Born charges are left out in this cell, where the filled and empty levels at that k-point, which may be a defect's, lie within 0.5 eV, and the levels there are smeared by 0.05 eV. A mode's diffusivity sums its couplings to the others by the heat flux, and we gave that sum's delta function a Gaussian's standard deviation of 0.35 meV, which is four spacings of the lower half of the modes. The modes have Bose–Einstein statistics, and the structure is frozen at every temperature. Anharmonicity, the long free paths of sound waves, any electrons' heat and a film's interfaces are left out.", "known_error": "It usually reads low, and it failed its check on changes. For about 35 chalcogenide glasses and films at room temperature, it gave a median of about 0.75 of the measured value, and 0.6 to 1.15 for eight in ten. Most bulk selenides read about 0.7, as did Ge₂Sb₂Te₅, the best-measured film, while one laboratory's films and two Te-rich glasses mostly read high. It followed the changes among bulk Ge–Ga–Se glasses, but among like tellurides it did worse than assuming none. Other temperatures are unchecked, and many such glasses soften or crystallise below 600 K.", "at_300_k_w_per_m_k": 0.163, "along_x_y_and_z_at_300_k_w_per_m_k": [0.162, 0.151, 0.178], "by_temperature_w_per_m_k": {"100 K": 0.15, "150 K": 0.158, "200 K": 0.161, "250 K": 0.162, "300 K": 0.163, "400 K": 0.164, "500 K": 0.165, "600 K": 0.165}}, "run_times": ["r²SCAN+rVV10 relaxation, perturbation theory and Allen–Feldman sums in our DFT code (102 atoms): 1,009 s on 16 vCPUs (AMD EPYC)."]}